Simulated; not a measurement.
{"formula": "BeIn2Cl4", "space_group": "I-42m", "property": "effective masses", "method": {"name": "r²SCAN+rVV10 without spin–orbit coupling or phonons, as the bare bands' conductivity masses, averaged over each edge's carriers at 300 K", "program": "The DFT code and BoltzTraP2 26.3.1"}, "notes": ["A carrier's mass is the harmonic mean over directions.", "The distance to the next band is the least at one k-point, among the states within 0.1 eV of the edge.", "Spin–orbit coupling on its heavy atoms can change the masses markedly.", "Coordinates of k are in the reciprocal axes of the conventional cell."], "caution": "Some of these results are doubtful; see the notes after them.", "structure": {"cell": {"a": 7.667, "c": 5.585}, "sites": [["Be", "2a", 0, 0, 0], ["In", "4d", 0, 0.5, 0.25], ["Cl", "8i", 0.15, 0.15, 0.2177]], "relaxed_in": "r²SCAN+rVV10", "starting_structure": "a calculated one from the Alexandria database"}, "values": {"electron_mass_mₑ": 0.066, "electron_masses_by_direction_mₑ": {"in the ab plane": 0.77, "along c": 0.023}, "electron_density_of_states_mass_mₑ": 0.22, "effective_density_of_conduction_states_at_300_K_per_cm3": 2.6e+18, "conduction_bottom_at": "zone-boundary point k = (1, 0, 0)", "distance_to_the_next_conduction_band_eV": 2.42, "hole_mass_mₑ": 0.086, "hole_masses_by_direction_mₑ": {"in the ab plane": 2.8, "along c": 0.029}, "hole_density_of_states_mass_mₑ": 0.55, "effective_density_of_valence_states_at_300_K_per_cm3": 1e+19, "valence_top_at": "zone-boundary point k = (1, 0, 0)", "distance_to_the_next_valence_band_eV": 1.35}, "ground_state": {"method": "r²SCAN+rVV10", "program": "dft", "energy_above_hull_meV_per_atom": 0, "magnetic_order": "none"}, "notes_on_the_results": {"notes": ["The gap of these bands, 0.35 eV, is well under HSE06's with spin–orbit coupling, 0.60, so a light band's mass is probably too light.", "A check of the slopes at some points suggests that the interpolation makes the electrons about 9% too heavy.", "The remaining notes are on the crystal's structure and ground state.", "The crystal's relaxation began in space group Fmm2 with 7 atoms in the primitive cell, and ended within 0.03 Å of the higher symmetry of space group I-42m.", "In r²SCAN+rVV10, a gap as narrow as this crystal's is often half the real one, or less."], "on_the_method": {"known_error": "These bands' gap is far from HSE06's, which our tests don't cover, and a light band's mass can then be off by a factor of two or more."}}, "run_times": {"this_property": ["r²SCAN+rVV10 single point with band energies, 2 runs (7 atoms, 160 k-points): 14 s (bands at 42 k-points) and 26 s (bands at 90 k-points) on 4 vCPUs (Intel Xeon).", "r²SCAN+rVV10 single point with band energies, 4 runs (7 atoms, 160 k-points): from 9 s (bands at 249 k-points) to 17 s (bands at 320 k-points) on 16 vCPUs (Intel Xeon), summing to 47 s.", "BoltzTraP2, band interpolation and Boltzmann transport (7 atoms, 2 bands, 580 irreducible k-points): 19 s on 4 vCPUs (AMD EPYC).", "Together these used 16 vCPU-minutes."]}}